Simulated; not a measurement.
{"formula": "Rb2Mg(SeO3)2", "space_group": "R-3m", "property": "Bader charges", "method": {"name": "r²SCAN, with Bader's analysis of the density", "program": "our DFT code", "known_error": "In our tests on over 100 crystals, our DFT code's and VASP's mean charges of an element differed by 0.01 e in the median, and by about 0.3 e at most, in perchlorates, where our DFT code's match a calculation with all the electrons."}, "notes": ["A Bader charge is not an oxidation state: in a salt it's usually smaller, and in an alloy it also counts how the atoms share the space.", "Our own script averages the atoms' charges, and gives any maximum of the density on a bond between two like atoms of a non-metal or metalloid to those atoms.", "The remaining notes are on the crystal's structure and ground state.", "The gap in r²SCAN is typically 20 to 30% too narrow, by our tests."], "values": {"mean_charges_e": {"Rb": 0.87, "Mg": 1.77, "Se": 1.98, "O": -1.25}, "mean_basin_volumes_Å3": {"Rb": 23.3, "Mg": 4.9, "Se": 13.8, "O": 15.9}}, "structure": {"cell": {"a": 5.579, "c": 19.434}, "sites": [["Rb", "6c", 0, 0, 0.1952], ["Mg", "3a", 0, 0, 0], ["Se", "6c", 0, 0, 0.3659], ["O", "18h", 0.16, 0.84, 0.5976]], "relaxed_in": "r²SCAN", "starting_structure": "a calculated one, made by putting other elements into a structure from the Materials Project or the Crystallography Open Database and relaxing it with the learned potential PET-OMat"}, "ground_state": {"method": "r²SCAN", "program": "our DFT code", "energy_above_hull_meV_per_atom": 0, "magnetic_order": "none"}, "run_times": {"this_property": ["Our DFT code, r²SCAN single point with Bader charges (11 atoms, 245 k-points): 6 s on 4 vCPUs (AMD EPYC)."]}}